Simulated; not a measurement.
{"formula": "AgCd2GaTe4", "space_group": "I-42m", "property": "vacancy", "of": {"defect": "Ga vacancy", "charge": 0}, "method": {"name": "r²SCAN+rVV10 supercell, relaxed in a fixed cell", "program": "dft", "known_error": "In 25 pure metals the vacancy's energy was 0.3 eV from the measured one on average and up to 1.1 eV off, and five vacancies other than O's in compounds with a gap were 0.2 to 1.1 eV too low; no alloy or metallic compound was checked, and of magnetic compounds only two oxides, whose O vacancies were 0.3 and 0.9 eV too high."}, "notes": ["It is in a supercell of 64 atoms that repeats every 12.8 Å.", "In the compound the chemical potential of Ga is at most its element's, and wherever it is lower, the vacancy costs less by as much.", "This functional tends to spread holes that may really be localised, with a distortion and a deep level, and no starting structure was made to localise a single one.", "Only the neutral defect was calculated, though in a crystal with a gap a charged one may cost less.", "The values leave out spin–orbit coupling.", "The remaining notes are on the crystal's structure and ground state.", "r²SCAN+rVV10 puts Cu's and Ag's filled d levels too high, so such a compound's gap is typically 0.6 to 1.1 eV too narrow, and can close.", "With spin–orbit coupling a gap in r²SCAN+rVV10 is usually too narrow, so it needn't be nearer the real one than the gap without."], "values": {"formation_energy_with_its_atom_put_in_its_element_eV": 3.0, "the_same_with_no_atom_moved_eV": 3.55, "element_as": "α-Ga (space group Cmce)", "change_of_net_moment_muB": null}, "structure": {"cell": {"a": 6.424, "c": 12.54}, "sites": [["Ag", "2a", 0, 0, 0], ["Cd", "4d", 0, 0.5, 0.25], ["Ga", "2b", 0, 0, 0.5], ["Te", "8i", 0.2396, 0.2396, 0.3823]], "relaxed_in": "r²SCAN+rVV10", "starting_structure": "a guess, made by putting other elements into another crystal's structure, and relaxing or resizing it with learned potentials"}, "ground_state": {"method": "r²SCAN+rVV10", "program": "dft", "energy_above_hull_meV_per_atom": 6, "magnetic_order": "none"}, "notes_on_the_results": {"notes": ["Relaxing moves the nearest atoms: 4 Te by 0.16 to 0.59 Å inwards. The only distance that shortens by 0.4 Å or more, to under 3.6 Å, is Te–Te, from 4.35 to 2.84 Å.", "It has no moment in this cell, where both spins share an odd number of electrons equally, though a lone vacancy would have at least one unpaired. The crystal's gap in r²SCAN+rVV10 is 0.96 eV, and the vacancy leaves 1.0 holes in the valence band or near it.", "A learned potential (PET-OMat) gave DFT its first guess, and found no other low minimum by pushing the atoms around this vacancy. Three further starting structures for DFT had a new bond between two of the vacancy's anions, or one anion moved into the empty site. One of the first kind gave the lowest form. Also relaxed: the same site from its first guess, 0.09 eV higher (its largest move is Te's 0.28 Å)."]}, "run_times": {"this_property": ["The learned potential PET-OMat, relaxations of a supercell with a vacancy (63 atoms, 1 defect position): 40 s on 16 vCPUs (AMD EPYC).", "r²SCAN+rVV10 relaxation in a fixed cell, 5 runs (9 k-points): from 55 s (63 atoms, 6 steps) to 4.5 min (63 atoms, 14 steps) on 16 vCPUs (AMD EPYC), summing to 11 min.", "r²SCAN+rVV10 single point, 11 runs (63 atoms): from 36 s (9 k-points) to 2.9 min (9 k-points, spin-polarised) on 16 vCPUs (AMD EPYC), summing to 19 min.", "r²SCAN+rVV10 single point (8 atoms, 72 k-points): 11 s on 4 vCPUs (AMD EPYC).", "Together these used 8.2 vCPU-hours.", "Its runs, timed or not, include those on the perfect crystal, but not any shared ones behind its element's energy."]}}